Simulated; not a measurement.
{"formula": "TlInGa2I8", "space_group": "I-4m2", "property": "electric field gradients and quadrupole couplings", "method": {"name": "r²SCAN+rVV10", "program": "dft", "known_error": "In our tests on 74 crystals, 83 quadrupole couplings of various elements lay typically 10% from the measured ones, and within 25% four times in five, though small ones can be far off."}, "notes": ["The gradients are for atoms at rest. Vzz is the tensor's principal value of largest size. A coupling is the size of eQVzz/h, for the isotope's tabulated quadrupole moment Q (Stone, IAEA, INDC(NDS)-0833, 2021). A site's number counts its element's sites in the structure's order.", "Spin–orbit coupling is left out, which can move the gradients at and beside Tl, In and I. In our tests it moved some heavy elements' by next to nothing, and Bi's in Bi₂Se₃ by over half.", "We haven't compared a gradient at Tl with measurement, so the known error doesn't cover it.", "The remaining notes are on the crystal's structure and ground state.", "Without spin–orbit coupling, the gap in r²SCAN+rVV10 of a halide of Tl or Pb is typically about 10% too narrow.", "With spin–orbit coupling a gap in r²SCAN+rVV10 is usually too narrow, so it needn't be nearer the real one than the gap without."], "values": {"sites": {"Tl": {"Vzz_1e21_V_per_m2": -3.68, "asymmetry": 0.0}, "In": {"Vzz_1e21_V_per_m2": -1.55, "asymmetry": 0.0, "isotope": "115In", "quadrupole_coupling_size_MHz": 29.0, "highest_NQR_line_MHz": 4.84}, "Ga1": {"Vzz_1e21_V_per_m2": -0.54, "asymmetry": 0.0, "isotope": "69Ga", "quadrupole_coupling_size_MHz": 2.24, "highest_NQR_line_MHz": 1.12}, "Ga2": {"Vzz_1e21_V_per_m2": -0.75, "asymmetry": 0.0, "isotope": "69Ga", "quadrupole_coupling_size_MHz": 3.09, "highest_NQR_line_MHz": 1.54}, "I1": {"Vzz_1e21_V_per_m2": 59.6, "asymmetry": 0.25, "Vzz_axis": "towards a neighbouring Ga", "isotope": "127I", "quadrupole_coupling_size_MHz": 992, "highest_NQR_line_MHz": 294}, "I2": {"Vzz_1e21_V_per_m2": 58.4, "asymmetry": 0.27, "Vzz_axis": "towards a neighbouring Ga", "isotope": "127I", "quadrupole_coupling_size_MHz": 972, "highest_NQR_line_MHz": 288}}}, "structure": {"cell": {"a": 10.893, "c": 8.959}, "sites": [["Tl", "2a", 0, 0, 0], ["In", "2c", 0, 0.5, 0.25], ["Ga", "2b", 0, 0, 0.5], ["Ga", "2d", 0, 0.5, 0.75], ["I", "8i", 0.189, 0, 0.6704], ["I", "8i", 0.3131, 0, 0.0776]], "relaxed_in": "r²SCAN+rVV10", "starting_structure": "a calculated one from the Alexandria database"}, "ground_state": {"method": "r²SCAN+rVV10", "program": "dft", "energy_above_hull_meV_per_atom": 49, "magnetic_order": "none"}, "notes_on_the_results": {"notes": ["By Löwdin's projections, I1's p orbital along the axis of Vzz holds 1.44 electrons, and the two across it 1.87 each on average; I2's p orbital along the axis of Vzz holds 1.45 electrons, and the two across it 1.87 each on average. These counts move charge from anions to cations, so they compare only between sites with like neighbours, and to about 0.03 electron. In our tests such counts followed large changes of a gradient, but not always those of about 10%."]}, "run_times": {"this_property": ["r²SCAN+rVV10 single point with electric field gradients (12 atoms, 96 k-points): 70 s on 4 vCPUs (Intel Xeon).", "r²SCAN+rVV10 single point (12 atoms, 96 k-points): 1.9 min on 4 vCPUs (Intel Xeon).", "Together these used 12 vCPU-minutes."]}}